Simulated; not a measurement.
{"formula": "BiClF8", "space_group": "P-1", "property": "orbital make-up of the electronic states", "method": {"name": "r²SCAN+rVV10, with Löwdin's projections of the states", "program": "our DFT code", "known_error": "In our tests on 61 crystals, our DFT code and VASP agreed within 0.05 eV on a centre and 1 point on a share nine times in ten, but another choice of orbitals often changes a share by 10 to 60% of itself, and typically moves a centre by 0.1 eV, or by 0.3 for an early metal's d and 0.7 for a metal's p."}, "notes": ["Our DFT code projects the states on free atoms' orbitals, made orthogonal by Löwdin's method, and our own script averages over energy, so counts and shares are approximate.", "A shell's centre is the mean energy of the middle 80% of its filled states, over all its element's atoms, and its marks are the means around their 10% and 90% points. Its count includes its share of the bonds, so a formally empty shell has one too.", "What a shell has below the lowest energy that is counted, as in the 2s bands of N, O and F, is left out, so its count can be short.", "Energies are from the valence-band top, and states are counted down to −12 eV, or −17 for Bi 6s. A shell may have gaps between its marks, so its centre is a mean and needn't be a level. Weight in a distant band can pull a mark far out, and the centre too.", "The shares of the highest filled and the lowest empty state are means over any states that are degenerate with them. Those within 0.3 eV can differ, since a flatter band nearby can outweigh that state.", "The rest of the states lies in shells that aren't named, such as most elements' outer s, or in no orbital, as between the atoms.", "These states are calculated without spin–orbit coupling, which would split Bi 6p.", "The remaining notes are on the crystal's structure and ground state.", "In a crystal of molecules, the gap in r²SCAN+rVV10 was typically 35 to 45% narrower than by G₀W₀ in our tests."], "structure": {"cell": {"a": 4.977, "b": 5.603, "c": 10.433, "alpha": 91.2, "beta": 96.14, "gamma": 93.53}, "sites": [["Bi", "1a", 0, 0, 0], ["Bi", "1b", 0, 0, 0.5], ["Cl", "2i", 0.4292, 0.4003, 0.253], ["F", "2i", 0.1103, 0.7134, 0.4099], ["F", "2i", 0.1205, 0.2167, 0.3565], ["F", "2i", 0.1825, 0.8345, 0.1476], ["F", "2i", 0.1908, 0.3238, 0.0669], ["F", "2i", 0.2971, 0.9395, 0.8936], ["F", "2i", 0.3579, 0.0431, 0.605], ["F", "2i", 0.3572, 0.4623, 0.8274], ["F", "2i", 0.3993, 0.5459, 0.6103]], "relaxed_in": "r²SCAN+rVV10", "starting_structure": "a measured one from the Crystallography Open Database"}, "values": {"filled_shells": {"Bi 6s": {"electrons_per_atom": 0.9, "centre_eV": -8.22, "lower_mark_eV": -8.4, "upper_mark_eV": -7.3}, "Bi 6p": {"electrons_per_atom": 0.8, "centre_eV": -3.6, "lower_mark_eV": -4.2, "upper_mark_eV": -2.4}, "Cl 3p": {"electrons_per_atom": 3.4, "centre_eV": -4.46, "lower_mark_eV": -7.9, "upper_mark_eV": -0.1}, "F 2p": {"electrons_per_atom": 5.4, "centre_eV": -2.23, "lower_mark_eV": -5.5, "upper_mark_eV": -0.9}}, "shares_within_0.3_eV_of_the_valence_band_top_percent": {"Cl 3p": 53, "F 2p": 47, "the rest": 1}, "shares_within_0.3_eV_of_the_conduction_band_bottom_percent": {"F 2p": 50, "Bi 6s": 32, "Cl 3p": 13, "the rest": 5}, "shares_of_the_highest_filled_state_percent": {"Cl 3p": 51, "F 2p": 48, "the rest": 1}, "shares_of_the_lowest_empty_state_percent": {"F 2p": 48, "Bi 6s": 29, "Cl 3p": 18, "the rest": 5}}, "ground_state": {"method": "r²SCAN+rVV10", "program": "our DFT code", "energy_above_hull_meV_per_atom": 0, "magnetic_order": "none"}, "notes_on_the_results": {"notes": ["The remaining notes are on the crystal's structure and ground state.", "Its volume ends 6% smaller than in the measured structure from which it began. The calculation leaves out thermal and zero-point expansion.", "An estimate puts this formula's other structure higher. It rests on a stored DFT result in our DFT code's r²SCAN, shifted by a fit to the scale of our DFT code's r²SCAN+rVV10. Only the shift depends on a structure that a learned potential relaxed."]}, "run_times": {"this_property": ["Our DFT code, r²SCAN+rVV10 single point with density of states (20 atoms, 75 k-points, 660-point k-mesh for the density of states): 50 s on 16 vCPUs (AMD EPYC)."]}}